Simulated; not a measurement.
{"formula": "SrHfO3", "space_group": "Cmcm", "property": "surface energy and band edges", "of": {"face": "(0 1 0)", "terminations": ["O, with Hf2O2 at 0.27 Å beneath it as cut", "Sr2O2, with O at 1.78 Å beneath it as cut"]}, "method": {"name": "r²SCAN on a slab, with HSE06 for the band edges that are marked so", "program": "dft", "known_error": "In our tests on ten faces, ionisation energies were on average 0.4 eV off in HSE06 and 0.8 in r²SCAN, and up to 1.1 and 1.7 too low (MgO), and seven faces' affinities 0.3 and 0.4 eV off on average, and up to 0.9 and 1.2; the surface energy is untested."}, "notes": ["The band edges are the crystal's own, and leave out the face's states in the gap, which either side may hold.", "The cut breaks 18.0 Sr–O (2.52 to 3.10 Å) and 6.0 Hf–O (2.08 Å) bonds per nm², besides 3.0 Sr–O (3.23 Å) contacts, for the two new faces together.", "The slab's two sides differ, so its energy and stress are their means, and any pair of numbers is in the order of the terminations.", "The slab is bare and stoichiometric. A learned potential (PET-OMat) chose its cut and starting positions, from which r²SCAN relaxed it, with its middle held. A reconstruction may have been missed.", "The values leave out spin–orbit coupling.", "The remaining notes are on the crystal's structure and ground state.", "The gap in r²SCAN is typically 20 to 30% too narrow, by our tests."], "structure": {"cell": {"a": 8.13, "b": 8.225, "c": 8.183}, "sites": [["Sr", "4c", 0, 0.0065, 0.25], ["Sr", "4c", 0, 0.51, 0.25], ["Hf", "8d", 0.25, 0.25, 0], ["O", "8e", 0.2143, 0, 0], ["O", "8f", 0, 0.2832, 0.0434], ["O", "8g", 0.2053, 0.746, 0.25]], "relaxed_in": "r²SCAN", "starting_structure": "a calculated one from the Materials Project", "slab": {"atoms": 100, "thickness_A": 20.6, "surface_cell": {"a": 8.13, "b": 8.18, "gamma": 90.0}}}, "values": {"mean_surface_energy_J_per_m2": 1.33, "ionisation_energy_eV": [5.97, 4.42], "electron_affinity_eV": [1.39, -0.16], "ionisation_energy_hse06_eV": [6.56, 5.09], "electron_affinity_hse06_eV": [0.95, -0.52], "filled_surface_states_above_valence_top_eV": 0.84, "mean_tensile_surface_stress_averaged_over_directions_N_per_m": 1.6, "outer_atoms_move_out_from_slab_middle_A": [{"O": 0.05}, {"Sr": -0.15, "O": 0.02}]}, "ground_state": {"method": "r²SCAN", "program": "dft", "energy_above_hull_meV_per_atom": 0, "magnetic_order": "none"}, "notes_on_the_results": {"notes": ["The slab's lowest empty level lies 0.8 eV below the crystal's conduction band. It isn't counted as a state of the face, since it is bound by under 0.7 eV, if at all, and so probably spreads into the vacuum."]}, "run_times": {"this_property": ["The learned potential PET-OMat, first guess at the structure, which DFT may not use (20 atoms): 8 s on 4 vCPUs (Intel Xeon).", "The learned potential PET-OMat, screening and relaxations of candidate slabs, 3 runs (at most 128 atoms): from 94 s (1 face) to 7.0 min (12 faces) on 16 vCPUs (Intel Xeon), summing to 10 min.", "r²SCAN single point, 9 runs (cell with vacuum): from 20 s (40 atoms, 16 k-points) to 47 s (100 atoms, 9 k-points) on 16 vCPUs (AMD EPYC), summing to 4.9 min.", "r²SCAN single point, 6 runs: from 11 s (20 atoms, 48 k-points) to 47 s (60 atoms, 4 k-points, cell with vacuum) on 4 vCPUs (AMD EPYC), summing to 2.8 min.", "r²SCAN relaxation in a fixed cell, 6 runs (cell with vacuum): from 21 s (40 atoms, 6 k-points, 6 steps) to 48 s (100 atoms, 4 k-points, 5 steps) on 16 vCPUs (AMD EPYC), summing to 3.2 min.", "r²SCAN single point with band energies, 3 runs (cell with vacuum): from 69 s (60 atoms, 16 k-points, bands at 24 k-points) to 1.9 min (100 atoms, 9 k-points, bands at 16 k-points) on 16 vCPUs (AMD EPYC), summing to 4.5 min.", "r²SCAN single point with band energies (20 atoms, 32 k-points, bands at 1 k-point): 9 s on 4 vCPUs (AMD EPYC).", "HSE06 single point with band energies (20 atoms, 32 k-points, bands at 1 k-point): 22 s on 16 vCPUs (AMD EPYC).", "HSE06 single point, 3 runs (cell with vacuum): from 68 s (40 atoms, 9 k-points) to 83 s (60 atoms, 4 k-points) on 16 vCPUs (AMD EPYC), summing to 3.9 min.", "Together these used 7.5 vCPU-hours.", "These runs were for 3 cuts of its faces together."]}}